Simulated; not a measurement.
{"formula": "Hf3Al", "space_group": "Pm-3m", "property": "Bader charges", "method": {"name": "r²SCAN, with Bader's analysis of the density", "program": "our DFT code", "known_error": "In our tests on over 100 crystals, our DFT code's and VASP's mean charges of an element differed by 0.01 e in the median, and by about 0.3 e at most, in perchlorates, where our DFT code's match a calculation with all the electrons."}, "notes": ["A Bader charge is not an oxidation state: in a salt it's usually smaller, and in an alloy it also counts how the atoms share the space.", "Our own script averages the atoms' charges, and gives any maximum of the density on a bond between two like atoms of a non-metal or metalloid to those atoms.", "Electrons between the atoms, as in an electride, count as an atom's unless the density has a maximum there.", "The values leave out spin–orbit coupling."], "caution": "The crystal's structure or ground state is in some doubt; see the notes after the results.", "values": {"mean_charges_e": {"Hf": 0.31, "Al": -0.93}, "mean_basin_volumes_Å3": {"Hf": 19.7, "Al": 21.4}}, "structure": {"cell": {"a": 4.32}, "sites": [["Hf", "3c", 0, 0.5, 0.5], ["Al", "1a", 0, 0, 0]], "relaxed_in": "r²SCAN", "starting_structure": "a calculated one from the Open Quantum Materials Database"}, "ground_state": {"method": "r²SCAN", "program": "our DFT code", "energy_above_hull_meV_per_atom": 16, "magnetic_order": "none"}, "notes_on_the_results": {"notes": ["The remaining notes are on the crystal's structure and ground state.", "Learned potentials relaxed some other structures of this formula and put them higher, and DFT didn't calculate them, so one may still be lower."]}, "run_times": {"this_property": ["Our DFT code, r²SCAN single point with Bader charges (4 atoms, 2,916 k-points): 13 s on 4 vCPUs (AMD EPYC)."]}}